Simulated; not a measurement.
{"formula": "Ca4CdO5", "space_group": "I4/m", "property": "refractive index and optical absorption", "method": {"name": "r²SCAN by independent particles, moved to HSE06's gap, without excitons, local fields, phonons or spin–orbit coupling", "program": "dft", "known_error": "In our tests on 54 crystals with direct gaps over 1.2 eV, it missed the refractive index measured below the gap by 3% on average, while Abbe numbers were about a quarter too high, and absorption near the edge was often only half the measured."}, "notes": ["The remaining notes are on the crystal's structure and ground state.", "The gap in r²SCAN is typically 20 to 30% too narrow, by our tests."], "values": {"refractive_index_at_long_wavelengths": 1.9, "electronic_permittivity": 3.62, "refractive_index_at_589_nm": 1.94, "refractive_index_at_589_nm_by_polarisation": {"across c": 1.94, "along c": 1.95}, "birefringence_at_long_wavelengths": 0.006, "birefringence_at_589_nm": 0.008, "abbe_number": 34, "onset_of_direct_absorption_at_1_per_μm_eV": 4.58, "onset_above_band_gap_eV": 0.43, "onset_of_direct_absorption_at_10_per_μm_eV": 5.24, "direct_absorption_at_589_nm_per_μm": 0, "efficiency_of_an_ideal_solar_cell_0.5_μm_thick_by_direct_absorption_percent": 0.0}, "structure": {"cell": {"a": 7.542, "c": 4.779}, "sites": [["Ca", "8h", 0.2014, 0.3985, 0], ["Cd", "2a", 0, 0, 0], ["O", "2b", 0, 0, 0.5], ["O", "8h", 0.1008, 0.6977, 0]], "relaxed_in": "r²SCAN", "starting_structure": "a calculated one from the Open Quantum Materials Database"}, "ground_state": {"method": "r²SCAN", "program": "dft", "energy_above_hull_meV_per_atom": 0, "magnetic_order": "none"}, "notes_on_the_results": {"notes": ["Every transition is moved up by 0.93 eV, which makes the least direct gap 4.56 eV, as in HSE06. The band gap in HSE06 is 4.16 eV, and without phonons nothing is absorbed between the two.", "The transition across r²SCAN's least direct gap, at Γ, is allowed: its Kane energy 2|p|²/m is 1.57 eV, as a mean over polarisations (0.00 across c and 4.7 along c). Another strong transition lies only 0.03 eV higher, and isn't counted.", "The polarisations' onsets lie close together: their spread, from where one reaches 1 per μm to where all do, is 0.01 eV.", "Up to 12 eV, the mean ε₂, smoothed by 0.1 eV, has peaks of 3.8 at 6.6 eV, 3.7 at 8.4 eV and 4.8 at 11.2 eV.", "The onsets share the error of HSE06's gap. In our tests on crystals other than halides to which it gave 4 to 6 eV, HSE06 missed 14 measured band gaps by 0.4 eV on average, nearly always too narrow, and 28 edges of absorption by as much, either way."]}, "run_times": {"this_property": ["HSE06 single point with band energies (10 atoms, 45 k-points, bands at 4 k-points): 10 s on 16 vCPUs (AMD EPYC).", "r²SCAN single point with independent-particle optics (10 atoms, 160 k-points, 80-point k-mesh for the optics, 95 bands, k·p interpolation between the k-points): 18 s on 4 vCPUs (AMD EPYC).", "r²SCAN single point with independent-particle optics (10 atoms, 160 k-points, 1 k-point for the optics, 38 empty bands): 6 s on 4 vCPUs (AMD EPYC).", "Together these used 4.3 vCPU-minutes."]}}